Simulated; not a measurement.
{"formula": "Sc7AsS5", "space_group": "Cmcm", "property": "band gap", "method": {"name": "HSE06, without phonons or spin–orbit coupling", "program": "dft", "known_error": "In our tests HSE06 left no gap in two magnets that are measured to have one of about 1 eV or more."}, "notes": ["The calculation keeps the crystal's symmetry, so it could miss a gap that needs orbitals or charges to order, or atoms to pair."], "caution": "The crystal's structure or ground state is in some doubt; see the notes after the results.", "values": {"band_gap_eV": 0.0, "sizes_of_the_largest_moments_within_atomic_spheres_μB": {"Sc": 0.11}}, "structure": {"cell": {"a": 3.677, "b": 12.081, "c": 21.569}, "sites": [["Sc", "4c", 0, 0.4693, 0.25], ["Sc", "8f", 0, 0.0937, 0.6166], ["Sc", "8f", 0, 0.1853, 0.1782], ["Sc", "8f", 0, 0.3609, 0.5377], ["As", "4c", 0, 0.8072, 0.25], ["S", "4a", 0, 0, 0], ["S", "8f", 0, 0.2764, 0.0725], ["S", "8f", 0, 0.4511, 0.6436]], "relaxed_in": "r²SCAN", "starting_structure": "a calculated one from the Alexandria database"}, "ground_state": {"method": "r²SCAN", "program": "dft", "energy_above_hull_meV_per_atom": 9, "band_gap_eV": 0.0, "magnetic_order": "ferromagnetic", "kind_of_order_is_decided_in_this_method": false}, "notes_on_the_results": {"notes": ["Neither spin has a gap at the Fermi level in HSE06.", "The remaining notes are on the crystal's structure and ground state.", "The magnetic order is undecided, since a rougher run with opposed spins, which are slight within the atomic spheres, ended near or below parallel spins and wasn't followed up. DFT often gives a metal weak moments that the real one lacks, so this one's may not be real."]}, "run_times": {"this_property": ["HSE06 single point with band energies (26 atoms, 54 k-points, bands at 12 k-points, spin-polarised): 27 min on 32 vCPUs (AMD EPYC)."]}}